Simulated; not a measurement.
{"material": "amorphous SiO₂/largely crystalline HfO₂ with an oxide layer of 50% Sc and 50% Tc", "family": "dipole layers between amorphous silica and largely crystalline hafnia", "design": {"dopant": "Sc", "codopant": "Tc", "share": 50}, "added_cations_1e14_per_cm2": {"Sc": 3.63, "Tc": 3.63}, "method": "Learned potentials made this structure. NEP89 quenched the two films, and PET-MAD relaxed them, and then, with every mass set to 25 u, melted the middle of the stack at 5000 K, held it at 3200 K for 4.5 ps, cooled it to 1400 K in 9 ps and then to 100 K, and relaxed it. r²SCAN at 500 eV (PAW, Γ point, dipole correction) then relaxed it for up to 12 steps, towards 0.12 eV/Å. Atoms tagged 0 stayed where the potentials put them, and those tagged 2 moved as one body. The undoped stacks' and crystalline oxides' values were calculated beforehand in the DFT code, with the same PAW files. A threshold shift is the vacuum step of a blank, which is the same stack with a layer of HfO₂, less this stack's. In trials with Tc alone, no chain of bonds joined the silica to the hafnia in 8 of 11 cells. The shift of such a cell is that of two separate faces with the oxide between them, and not of a bonded gate stack.", "check_against_measurements": "This method missed its check: for six elements, differences between mean shifts were 0.32 V off, where 0.25 was allowed and predicting no change gives 0.44. That supports a large change's direction, and not its size. The other quantities are unchecked. Measured with Sc alone, in other stacks: −0.05 V for a whole film of its oxide, with fixed charge taken out (Adachi et al., ECS Transactions 11(4), 157, 2007). No measured shift was compared for Tc.", "limits": "There is no silicon channel, gate metal or fixed charge, and the layer was put at the interface by hand. The potentials have no explicit long-range electrostatics. PET-MAD's energies favour large dipoles more than r²SCAN's do, so it probably exaggerates differences between layers. The slab's free faces can set its gap. The melt's height is fixed by an assumed volume for each oxide, which the added thickness mostly repeats.", "note": "This is one small glass. Its step scatters from glass to glass by 0.6 to 1.2 V, depending on the layer, so only the mean of many is a prediction. A state's shares are as the DFT code divides it among the atoms, and another division would give other shares.", "zero_of_the_shifts": "The blank only adds HfO₂ to HfO₂, which should shift nothing, yet its vacuum step lies 0.26 ± 0.05 V from that of the stack with no layer, for an unknown cause. So the zero of these shifts is unsure by about that much, and those from the blank were mostly more negative than the measured ones. This layer's mean shift is negative from the blank and positive from the stack with no layer, so the calculation doesn't show which way it moves a threshold.", "threshold_shift_of_all_cells_V": {"mean": -0.241, "standard_error": 0.084, "cells": 105, "mean_from_the_stack_with_no_layer": 0.039}, "r2SCAN": {"vacuum_step_hafnia_less_silica_eV": -1.267, "slab_gap_eV": 1.593, "highest_filled_state_shares": {"O": 0.94, "Si": 0.0, "Hf": 0.03, "Tc": 0.0, "Sc": 0.02}, "lowest_empty_state_shares": {"O": 0.47, "Si": 0.0, "Hf": 0.02, "Tc": 0.5, "Sc": 0.01}, "threshold_shift_V": 0.26, "largest_force_left_eV_per_angstrom": 0.561, "dopants": {"Sc": {"effective_coordination_number": 5.5, "oxygen_bond_angstrom": 2.114, "share_of_its_oxygens_on_Si": 0.21, "share_of_its_oxygens_on_Hf": 0.58}, "Tc": {"effective_coordination_number": 3.96, "oxygen_bond_angstrom": 1.731, "share_of_its_oxygens_on_Si": 0.06, "share_of_its_oxygens_on_Hf": 0.47}}, "Si_O_Si_bridges": 45, "oxygens_on_one_Si": 6, "O_O_bonds": 0}, "structure_from_the_learned_potentials": {"cell_angstrom": [10.5, 10.5, 31.0], "elements": "O Si O Si O O O O O O Si O Si O O O O Si O Si O O O Si O O Si O O O O Si Si Si O O Si O Si O O O O O O O Si Si Si O Si O Si Si O Si O O O O Si O Si Si O O O O O O Si O O Hf O O Hf Hf Hf Hf O Hf O O Hf O Hf Hf Hf Hf O Hf O O O Hf O O Hf Hf O O O O O O O O O O O Hf Hf O O O O O Hf O Hf Hf O Hf Hf O O O Hf O O O O O O O Hf O O O O O O O Tc O O O O O Sc Sc Tc O Tc O O Tc O O O O O Sc Sc O O O O O O O", "tags": "0111001110100100101001000110011000001110001100011101000001111011111110112112122221121222211112211221122221221212112122212112111222211211111212111111111111111111111111111111", "positions_angstrom": [[3.092, 1.121, 7.822], [9.826, 9.922, 10.747], [5.462, 5.877, 9.859], [4.891, 8.904, 12.258], [2.183, 6.984, 6.03], [3.866, 6.94, 8.071], [1.684, 2.197, 9.848], [9.9, 8.546, 9.798], [2.73, 0.882, 11.874], [9.058, 6.115, 8.74], [2.226, 9.986, 11.233], [5.565, 9.463, 7.663], [1.804, 0.98, 8.787], [10.169, 6.044, 10.847], [3.583, 2.873, 6.008], [0.832, 9.074, 6.669], [9.652, 0.928, 10.01], [8.568, 6.41, 7.229], [2.094, 10.105, 9.618], [7.041, 9.083, 8.225], [3.903, 4.361, 8.304], [2.855, 6.694, 19.74], [1.005, 6.893, 8.342], [4.42, 4.039, 6.79], [9.868, 6.897, 6.34], [5.802, 7.638, 11.858], [7.087, 10.367, 10.932], [9.535, 0.22, 5.661], [8.294, 2.97, 8.29], [0.982, 2.812, 12.377], [3.38, 8.903, 11.632], [8.001, 0.454, 6.194], [0.483, 0.132, 6.396], [3.167, 1.306, 6.216], [6.786, 10.088, 5.456], [8.024, 4.979, 6.606], [3.254, 4.958, 11.83], [7.512, 5.569, 11.606], [9.064, 4.953, 11.474], [7.524, 7.674, 7.471], [7.779, 2.079, 6.015], [0.487, 0.898, 7.842], [6.957, 9.182, 9.81], [9.786, 4.693, 12.922], [7.997, 10.326, 7.723], [5.934, 3.531, 6.997], [3.774, 6.914, 6.426], [8.552, 2.204, 9.775], [2.167, 2.328, 11.4], [0.665, 9.776, 11.684], [7.532, 3.424, 6.939], [4.756, 5.383, 12.3], [3.947, 5.738, 9.178], [5.308, 9.598, 6.066], [4.627, 8.132, 5.715], [0.841, 7.464, 6.818], [4.285, 0.281, 5.649], [7.204, 1.39, 10.32], [5.77, 10.222, 11.875], [8.477, 9.926, 11.678], [4.207, 2.867, 17.956], [4.343, 5.45, 5.962], [10.243, 6.947, 9.481], [5.953, 6.073, 11.403], [8.939, 3.498, 10.708], [2.022, 5.164, 12.863], [3.378, 3.383, 11.476], [2.917, 5.757, 10.424], [7.506, 5.078, 18.411], [1.712, 0.873, 5.584], [0.787, 4.136, 13.336], [5.976, 4.494, 14.45], [3.759, 3.165, 23.538], [6.502, 8.521, 20.291], [2.33, 10.143, 19.893], [8.959, 8.411, 25.492], [1.404, 8.323, 20.009], [10.256, 3.16, 25.12], [2.345, 8.413, 24.02], [5.008, 3.161, 25.122], [6.48, 10.161, 23.73], [6.613, 1.291, 19.601], [8.823, 8.591, 17.262], [9.008, 6.66, 23.534], [9.154, 10.328, 21.441], [8.959, 1.413, 25.492], [10.256, 6.66, 25.12], [10.257, 10.16, 25.121], [7.593, 1.41, 24.017], [1.288, 4.95, 20.221], [10.363, 8.668, 21.288], [3.779, 3.219, 21.45], [7.828, 4.928, 21.619], [9.008, 10.159, 23.535], [3.71, 8.413, 25.496], [6.389, 4.554, 20.181], [10.192, 0.031, 15.986], [3.71, 4.917, 25.496], [2.344, 4.914, 24.021], [4.092, 6.589, 21.422], [2.594, 5.021, 21.862], [0.9, 4.911, 25.542], [3.71, 1.414, 25.495], [8.959, 4.912, 25.493], [1.231, 6.662, 23.731], [0.028, 10.208, 18.76], [9.01, 3.161, 23.534], [6.153, 8.41, 25.54], [7.9, 1.449, 21.916], [6.481, 3.16, 23.732], [10.034, 5.537, 17.138], [5.007, 10.16, 25.121], [7.437, 7.047, 17.786], [7.849, 8.39, 21.93], [6.152, 1.41, 25.543], [7.885, 10.138, 19.902], [1.23, 3.161, 23.733], [1.231, 10.163, 23.732], [7.594, 4.91, 24.017], [5.018, 8.374, 21.683], [2.343, 1.412, 24.021], [9.243, 6.741, 21.342], [0.199, 6.646, 19.922], [7.593, 8.411, 24.017], [3.711, 10.049, 21.396], [2.147, 3.065, 20.284], [5.324, 10.376, 20.256], [3.759, 10.162, 23.537], [5.007, 6.66, 25.12], [6.48, 6.66, 23.73], [3.759, 6.664, 23.536], [5.573, 2.578, 20.761], [6.656, 8.138, 15.714], [0.901, 8.411, 25.544], [4.417, 4.117, 19.1], [3.042, 1.365, 21.969], [9.232, 3.186, 21.356], [5.077, 4.842, 21.757], [10.352, 4.938, 21.787], [0.901, 1.41, 25.544], [5.287, 0.009, 16.099], [6.152, 4.91, 25.542], [2.507, 8.315, 21.796], [3.962, 8.123, 16.578], [6.678, 4.784, 15.929], [3.9, 3.838, 16.675], [8.146, 7.276, 19.673], [10.196, 3.794, 19.637], [5.644, 6.502, 20.002], [5.613, 5.881, 16.917], [1.691, 3.394, 16.698], [1.251, 1.569, 19.295], [9.394, 10.234, 17.419], [7.936, 5.929, 15.71], [0.791, 6.652, 16.623], [6.179, 8.422, 18.291], [0.184, 2.372, 17.594], [5.136, 8.912, 15.636], [1.83, 4.865, 18.161], [2.816, 2.01, 17.972], [4.624, 8.888, 13.884], [0.928, 3.804, 14.892], [10.341, 1.404, 20.984], [3.65, 5.681, 17.875], [9.054, 3.606, 18.048], [1.181, 7.876, 17.808], [7.483, 3.326, 16.404], [0.122, 7.445, 15.313], [2.311, 6.073, 16.02], [7.886, 2.928, 19.696], [5.525, 1.953, 18.066], [8.126, 0.895, 17.619]]}, "structure_after_r2SCAN": {"cell_angstrom": [10.5, 10.5, 31.0], "elements": "O Si O Si O O O O O O Si O Si O O O O Si O Si O O O Si O O Si O O O O Si Si Si O O Si O Si O O O O O O O Si Si Si O Si O Si Si O Si O O O O Si O Si Si O O O O O O Si O O Hf O O Hf Hf Hf Hf O Hf O O Hf O Hf Hf Hf Hf O Hf O O O Hf O O Hf Hf O O O O O O O O O O O Hf Hf O O O O O Hf O Hf Hf O Hf Hf O O O Hf O O O O O O O Hf O O O O O O O Tc O O O O O Sc Sc Tc O Tc O O Tc O O O O O Sc Sc O O O O O O O", "tags": "0111001110100100101001000110011000001110001100011101000001111011111110112112122221121222211112211221122221221212112122212112111222211211111212111111111111111111111111111111", "positions_angstrom": [[3.092, 1.121, 7.822], [9.836, 9.932, 10.742], [5.446, 5.886, 9.856], [4.928, 8.929, 12.328], [2.183, 6.984, 6.03], [3.866, 6.94, 8.071], [1.695, 2.211, 9.835], [9.91, 8.562, 9.778], [2.705, 0.918, 11.895], [9.058, 6.115, 8.74], [2.241, 10.0, 11.268], [5.565, 9.463, 7.663], [1.804, 0.98, 8.787], [10.17, 6.055, 10.827], [3.583, 2.873, 6.008], [0.832, 9.074, 6.669], [9.671, 0.941, 10.01], [8.568, 6.41, 7.229], [2.127, 10.128, 9.647], [7.041, 9.083, 8.225], [3.903, 4.361, 8.304], [3.346, 7.08, 18.95], [1.005, 6.893, 8.342], [4.42, 4.039, 6.79], [9.868, 6.897, 6.34], [5.81, 7.666, 11.844], [7.094, 10.363, 10.924], [9.535, 0.22, 5.661], [8.294, 2.97, 8.29], [0.958, 2.848, 12.347], [3.393, 8.944, 11.739], [8.001, 0.454, 6.194], [0.483, 0.132, 6.396], [3.167, 1.306, 6.216], [6.786, 10.088, 5.456], [8.024, 4.979, 6.606], [3.229, 4.995, 11.804], [7.494, 5.603, 11.538], [9.029, 4.979, 11.409], [7.524, 7.674, 7.471], [7.779, 2.079, 6.015], [0.487, 0.898, 7.842], [6.965, 9.173, 9.806], [9.72, 4.712, 12.865], [7.997, 10.326, 7.723], [5.934, 3.531, 6.997], [3.774, 6.914, 6.426], [8.554, 2.201, 9.766], [2.159, 2.353, 11.389], [0.67, 9.782, 11.68], [7.532, 3.424, 6.939], [4.713, 5.446, 12.288], [3.947, 5.738, 9.178], [5.308, 9.598, 6.066], [4.627, 8.132, 5.715], [0.841, 7.464, 6.818], [4.285, 0.281, 5.649], [7.214, 1.38, 10.299], [5.784, 10.242, 11.867], [8.487, 9.93, 11.664], [4.82, 3.279, 17.253], [4.343, 5.45, 5.962], [10.244, 6.964, 9.471], [5.932, 6.108, 11.394], [8.924, 3.512, 10.677], [1.958, 5.219, 12.777], [3.367, 3.411, 11.494], [2.889, 5.763, 10.389], [7.988, 5.408, 17.427], [1.712, 0.873, 5.584], [0.727, 4.203, 13.241], [6.453, 4.501, 13.942], [4.293, 3.591, 22.698], [7.055, 8.893, 19.442], [2.998, 10.465, 19.067], [9.493, 8.837, 24.652], [1.936, 8.733, 19.234], [10.79, 3.586, 24.281], [2.879, 8.838, 23.18], [5.542, 3.586, 24.282], [7.014, 10.586, 22.89], [7.204, 1.716, 18.913], [9.389, 9.197, 16.56], [9.542, 7.086, 22.695], [9.726, 10.729, 20.599], [9.493, 1.839, 24.652], [10.79, 7.086, 24.28], [10.791, 10.585, 24.281], [8.127, 1.836, 23.177], [1.815, 5.418, 19.396], [10.922, 9.054, 20.589], [4.296, 3.664, 20.621], [8.358, 5.37, 20.805], [9.542, 10.585, 22.695], [4.244, 8.839, 24.656], [6.918, 4.979, 19.363], [11.029, 0.469, 15.466], [4.244, 5.343, 24.656], [2.878, 5.34, 23.181], [4.629, 7.01, 20.599], [3.145, 5.471, 21.048], [1.434, 5.337, 24.703], [4.244, 1.84, 24.655], [9.493, 5.338, 24.653], [1.765, 7.088, 22.892], [0.574, 10.507, 18.295], [9.544, 3.587, 22.694], [6.687, 8.836, 24.7], [8.386, 1.817, 21.027], [7.015, 3.586, 22.892], [10.394, 6.365, 16.43], [5.541, 10.586, 24.282], [8.144, 7.387, 16.866], [8.378, 8.796, 21.065], [6.686, 1.836, 24.703], [8.457, 10.518, 19.047], [1.764, 3.587, 22.893], [1.765, 10.588, 22.892], [8.128, 5.336, 23.177], [5.609, 8.781, 20.865], [2.877, 1.838, 23.181], [9.78, 7.152, 20.524], [0.716, 7.11, 19.109], [8.127, 8.837, 23.177], [4.324, 10.44, 20.581], [2.59, 3.546, 19.555], [5.901, 10.738, 19.369], [4.293, 10.588, 22.697], [5.541, 7.086, 24.281], [7.014, 7.086, 22.89], [4.293, 7.089, 22.696], [6.09, 2.988, 19.983], [7.235, 8.577, 15.034], [1.435, 8.837, 24.704], [4.945, 4.564, 18.356], [3.554, 1.764, 21.06], [9.802, 3.663, 20.534], [5.627, 5.264, 20.936], [10.907, 5.385, 21.015], [1.435, 1.836, 24.705], [5.548, 0.185, 15.86], [6.686, 5.335, 24.703], [3.09, 8.739, 20.991], [4.442, 8.208, 16.561], [7.313, 5.066, 15.254], [4.335, 4.172, 15.964], [8.676, 7.624, 18.787], [10.612, 4.424, 18.812], [6.185, 6.929, 19.19], [6.15, 6.242, 16.089], [2.252, 3.614, 16.214], [1.982, 1.817, 18.789], [10.1, 10.756, 16.828], [8.405, 6.31, 14.79], [1.245, 7.295, 15.81], [6.749, 8.764, 17.371], [0.834, 2.515, 17.214], [5.655, 9.045, 15.63], [2.295, 5.24, 17.368], [3.522, 2.327, 17.439], [4.819, 8.906, 13.962], [0.883, 3.981, 14.817], [10.894, 1.863, 20.278], [4.131, 6.098, 17.024], [9.648, 3.769, 17.244], [1.732, 8.453, 17.021], [8.313, 3.685, 15.6], [0.648, 8.148, 14.501], [2.706, 6.552, 15.253], [8.431, 3.384, 18.921], [6.226, 2.508, 17.313], [8.883, 1.488, 16.931]]}, "run_times": ["melt and quench of 2 cells with the learned potential PET-MAD, 64 runs (172 atoms): 2,296 to 7,483 s each on 4 vCPUs (AMD EPYC, Intel Xeon).", "r²SCAN relaxation, 128 runs (172 atoms): 174 to 1,281 s each on 16 vCPUs (AMD EPYC, Intel Xeon).", "HSE06 single point, 4 runs (172 atoms): 741 to 2,002 s each on 16 vCPUs (AMD EPYC, Intel Xeon)."]}